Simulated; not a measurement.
{"formula": "GdRu2SiC", "space_group": "Cmcm", "property": "dilute substitutional solute", "of": {"solute": "Co"}, "method": {"name": "r²SCAN supercell, relaxed in a fixed cell and corrected for its strain", "program": "dft", "known_error": "In pure non-magnetic metals, plain r²SCAN missed 22 measured heats of solution by 0.13 eV on average and up to 0.5, 32 changes of volume by 0.6 Å³ and up to 3.8, with transition metals' the worst, and 18 bindings with a vacancy by 0.07 eV and up to 0.2, and all three heats at saturation were 0.3 to 0.7 eV too high; no compound was checked; no magnet was checked in this functional."}, "notes": ["The remaining notes are on the crystal's structure and ground state.", "r²SCAN can choose the wrong magnetic order in a metal."], "caution": "Some of these results are doubtful; see the notes after them.", "values": {"replaces": "Ru", "heat_of_solution_from_its_element_eV": -0.02, "chemical_potential_of_the_replaced_atom_for_that_heat_from_its_element_eV": -0.44, "replaces_at_saturation": "Si", "heat_of_solution_at_saturation_eV": 0.07, "change_of_volume_Å3_per_solute_atom": -4.6}, "structure": {"cell": {"a": 3.835, "b": 11.052, "c": 7.133}, "sites": [["Gd", "4c", 0, 0.4509, 0.25], ["Ru", "8f", 0, 0.1642, 0.0574], ["Si", "4c", 0, 0.7297, 0.25], ["C", "4a", 0, 0, 0]], "relaxed_in": "r²SCAN", "starting_structure": "a measured one from the Crystallography Open Database"}, "ground_state": {"method": "r²SCAN", "program": "dft", "energy_above_hull_meV_per_atom": 0, "magnetic_order": "antiferromagnetic"}, "notes_on_the_results": {"notes": ["One atom of Co took the place of one of Ru or Si or C or Gd in an antiferromagnetic supercell of 80 atoms that repeats every 10.7 Å, and the atoms were relaxed in the fixed cell. Each of four unlike sites was calculated.", "Its heat of solution on Ru is −0.02 eV, counted from ferromagnetic fcc Co (space group Fm-3m, lower in r²SCAN than its usual form). That is for the growth of the host that favours the solute most, with a chemical potential, counted from the element at 0 K, of −0.44 eV for Ru, in equilibrium with solid GdRu₂Si₂ from the Materials Project and solid GdC₂ from our own calculations. The heat would be 0.05 eV on Si, 2.50 eV on C and 3.05 eV on Gd, in the growth that favours each. So those differences needn't be site preferences. The Co prefers the site of Ru to that of Si by 0.83 eV where the host is grown poorest in Ru, the site of Si to that of Ru by 0.37 eV where it is poorest in Si, the site of Si to that of Ru by 0.10 eV where it is poorest in C, and the site of Ru to that of Si by 0.47 eV where it is poorest in Gd. At saturation the heat on Si is 0.07 eV, with chemical potentials, counted from the elements at 0 K, of 0.00 eV for Co and −2.23 eV for Si, in equilibrium with elemental Co, elemental Ru, solid GdCoC₂ (structure by analogy) and solid GdRu₂ (structure by analogy). That heat depends on how stable solid GdCoC₂ and solid GdRu₂ really are, for which only a predicted structure was used. The higher the heat at saturation, the less dissolves. r²SCAN puts the magnetic metal Co too low in energy beside many of its compounds, so a heat that is counted from it may be some tenths of an eV too high, above all where the solute loses its moment.", "With the Co on Ru, relaxing moves the nearest atom, C, by 0.07 Å inwards. The Co ends 0.03 Å off the site, and as nearest neighbours has 1 C at 1.77 Å. By the cell's stress and the host's bulk modulus, each atom of Co would shrink the crystal by 4.6 Å³, or 30% of a mean atom's volume. The Co has next to no moment.", "On Si the Co would change the volume by −1.8 Å³, has a moment of 1.26 μB, and has 6 Ru at 2.44 Å. On C it would change the volume by +8.7 Å³, has a moment of 0.67 μB, and has 2 Ru at 2.16 Å. On Gd it would change the volume by −3.6 Å³, ends 0.94 Å off the site, has a moment of 1.81 μB, and has 2 C at 2.06 Å.", "No site between the atoms was calculated. Each cell was relaxed again after the Co had been pushed 0.3 Å off its place, so that no symmetry could hold it. That lowered the cell's energy by 0.14 eV for the lone Co on Gd, and the results above are for that form. A lower form may still have been missed. Zero-point motion and the entropy of vibrations are left out."]}, "run_times": {"this_property": ["Choice of a supercell: 2 s on 16 vCPUs (AMD EPYC).", "r²SCAN single point, 15 runs (spin-polarised): from 73 s (80 atoms, 12 k-points) to 19 min (80 atoms, 120 k-points) on 16 vCPUs, summing to 66 min.", "r²SCAN single point, 3 runs (80 atoms, 120 k-points, spin-polarised): 16 to 24 min each on 32 vCPUs (Intel Xeon), summing to 62 min.", "r²SCAN relaxation in a fixed cell, 13 runs (80 atoms, 12 k-points, spin-polarised): from 95 s (4 steps) to 9.1 min (5 steps) on 16 vCPUs, summing to 66 min.", "Together these used 68 vCPU-hours.", "Its runs, timed or not, include those on the perfect crystal, but not any shared ones behind its elements' energies and its competing phases."]}}